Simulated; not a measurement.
{"formula": "Au2Sn2Sb", "space_group": "Cc", "property": "Mössbauer parameters", "of": {"nucleus": "119Sn"}, "method": {"name": "r²SCAN+rVV10", "program": "dft", "known_error": "In our tests its isomer shifts missed 27 measured ones by 0.12 mm/s on average, and its splittings were typically a quarter off, and too large for tin(II)."}, "notes": ["The parameters are for atoms at rest. Velocities are for the γ ray of 23.87 keV. The splitting has the sign of eQVzz, for the excited level's tabulated quadrupole moment Q of −132 mb (Stone, IAEA, INDC(NDS)-0833, 2021). A site's number counts its element's sites in the structure's order.", "The isomer shift is against CaSnO₃ or SnO₂, from the density at the nucleus by a straight line that is fitted to the measured shifts of 27 sites. How well it ranks similar crystals hasn't been tested.", "Spin–orbit coupling is left out, which can move the gradients at and beside Au, Sn and Sb. In our tests it moved some heavy elements' by next to nothing, and Bi's in Bi₂Se₃ by over half."], "values": {"sites": {"Sn1": {"isomer_shift_mm_per_s": 2.4, "quadrupole_splitting_mm_per_s": -1.28, "Vzz_1e21_V_per_m2": 14.7, "asymmetry": 0.58, "Vzz_axis": "at 85° to its shortest bond (to Au)"}, "Sn2": {"isomer_shift_mm_per_s": 2.34, "quadrupole_splitting_mm_per_s": -1.17, "Vzz_1e21_V_per_m2": 13.7, "asymmetry": 0.42, "Vzz_axis": "at 85° to its shortest bond (to Au)"}}, "mean_isomer_shift_mm_per_s": 2.37}, "structure": {"cell": {"a": 11.238, "b": 7.472, "c": 6.881, "beta": 121.25}, "sites": [["Au", "4a", 0, 0.2417, 0], ["Au", "4a", 0.1757, 0.2542, 0.7851], ["Sn", "4a", 0.0796, 0.4255, 0.3864], ["Sn", "4a", 0.4174, 0.4241, 0.0745], ["Sb", "4a", 0.2623, 0.0688, 0.2065]], "relaxed_in": "r²SCAN+rVV10", "starting_structure": "a calculated one from the Alexandria database"}, "ground_state": {"method": "r²SCAN+rVV10", "program": "dft", "energy_above_hull_meV_per_atom": 94, "magnetic_order": "none"}, "notes_on_the_results": {"notes": ["By Löwdin's projections, Sn1's valence shell holds 1.69 s and 2.55 p electrons, of which the p orbital along the axis of Vzz holds 0.73 electrons, and the two across it 0.91 each on average; Sn2's valence shell holds 1.68 s and 2.63 p electrons, of which the p orbital along the axis of Vzz holds 0.77 electrons, and the two across it 0.93 each on average. These counts move charge from anions to cations, so they compare only between sites with like neighbours, and to about 0.03 electron. In our tests an imbalance of under 0.2 electron followed the gradient poorly. In a few test crystals an s electron was worth about +3.6 mm/s of shift, and a p electron −0.4."]}, "run_times": {"this_property": ["r²SCAN+rVV10 single point with electric field gradients, 2 runs (10 atoms): 2.0 min (825 k-points) and 2.0 min (1,584 k-points) on 16 vCPUs (Intel Xeon).", "r²SCAN+rVV10 single point (10 atoms, 392 k-points): 65 s on 16 vCPUs (Intel Xeon).", "Together these used 82 vCPU-minutes."]}}